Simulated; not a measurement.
{"formula": "In3GaP4", "space_group": "P-43m", "property": "orbital make-up of the electronic states", "method": {"name": "r²SCAN, with Löwdin's projections of the states", "program": "our DFT code", "known_error": "In our tests on 61 crystals, our DFT code and VASP agreed within 0.05 eV on a centre and 1 point on a share nine times in ten, but another choice of orbitals often changes a share by 10 to 60% of itself, and typically moves a centre by 0.1 eV, or by 0.3 for an early metal's d and 0.7 for a metal's p."}, "notes": ["Our DFT code projects the states on free atoms' orbitals, made orthogonal by Löwdin's method, and our own script averages over energy, so counts and shares are approximate.", "A shell's centre is the mean energy of the middle 80% of its filled states, over all its element's atoms, and its marks are the means around their 10% and 90% points. Its count includes its share of the bonds, so a formally empty shell has one too.", "Energies are from the valence-band top, and states are counted down to −17 eV. A shell may have gaps between its marks, so its centre is a mean and needn't be a level. Weight in a distant band can pull a mark far out, and the centre too.", "The shares of the highest filled and the lowest empty state are means over any states that are degenerate with them. Those within 0.3 eV can differ, since a flatter band nearby can outweigh that state.", "These states are calculated without spin–orbit coupling, which would split In 5p.", "The remaining notes are on the crystal's structure and ground state.", "The gap in r²SCAN is typically 20 to 30% too narrow, by our tests."], "caution": "Some of these results are doubtful; see the notes after them.", "structure": {"cell": {"a": 5.793}, "sites": [["In", "3c", 0, 0.5, 0.5], ["Ga", "1a", 0, 0, 0], ["P", "4e", 0.2388, 0.2388, 0.2388]], "relaxed_in": "r²SCAN", "starting_structure": "a calculated one from the Alexandria database"}, "values": {"filled_shells": {"In 5s": {"electrons_per_atom": 1.0, "centre_eV": -5.97, "lower_mark_eV": -10.8, "upper_mark_eV": -3.0}, "In 5p": {"electrons_per_atom": 1.7, "centre_eV": null, "lower_mark_eV": null, "upper_mark_eV": -1.1}, "Ga 4s": {"electrons_per_atom": 1.0, "centre_eV": -7.12, "lower_mark_eV": -11.3, "upper_mark_eV": -3.9}, "Ga 4p": {"electrons_per_atom": 1.8, "centre_eV": null, "lower_mark_eV": null, "upper_mark_eV": -1.7}, "P 3p": {"electrons_per_atom": 3.8, "centre_eV": -2.63, "lower_mark_eV": -5.7, "upper_mark_eV": -0.8}}, "shares_within_0.3_eV_of_the_valence_band_top_percent": {"P 3p": 86, "In 5p": 10, "Ga 4p": 1, "the rest": 3}, "shares_within_0.3_eV_of_the_conduction_band_bottom_percent": {"In 5s": 25, "Ga 4s": 21, "In 5p": 9, "P 3p": 8, "Ga 4p": 1, "the rest": 36}, "shares_of_the_highest_filled_state_percent": {"P 3p": 89, "In 5p": 7, "the rest": 3}, "shares_of_the_lowest_empty_state_percent": {"In 5s": 38, "Ga 4s": 19, "P 3p": 1, "the rest": 42}}, "ground_state": {"method": "r²SCAN", "program": "our DFT code", "energy_above_hull_meV_per_atom": 19, "magnetic_order": "none"}, "notes_on_the_results": {"notes": ["Part of In 5p lies far down, among the s bands, which pull its lower mark down to −10.5 eV, and can pull its centre too, which comes out at −4.23 eV, so neither is given as a value.", "Part of Ga 4p lies far down, among the s bands, which pull its lower mark down to −10.4 eV, and can pull its centre too, which comes out at −4.63 eV, so neither is given as a value.", "At the conduction-band bottom the band is so light that few k-points lie near it, so the shares within 0.3 eV of it may be off by 10 points.", "The rest of the states lies in shells that aren't named, such as most elements' outer s, or in no orbital, as between the atoms. At the lowest empty state it is so large that the named shells are a poor description."]}, "run_times": {"this_property": ["Our DFT code, r²SCAN single point with density of states (8 atoms, 5×5×5 k-mesh, 10×10×10 k-mesh for the density of states): 8 s on 16 vCPUs (AMD EPYC)."]}}